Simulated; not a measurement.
{"formula": "Sr6ZnIn5", "space_group": "Cmmm", "property": "plasma frequency and Fermi velocity", "method": {"name": "r²SCAN", "program": "The DFT code and BoltzTraP2 26.3.1", "known_error": "In our tests on 28 metals, its plasma frequencies missed the measured ones by 13% in the median and were mostly too high, most of all in the magnets Fe and FeSn, at 1.7 and 2.6 times the measured."}, "notes": ["BoltzTraP2 interpolated the bands from 4450 irreducible k-points. The sums over the Fermi surface are at 300 K, without spin–orbit coupling. The plasma frequency is Drude's, unscreened. All electrons are taken to have one mean free path λ, which isn't calculated. Correlations that make electrons heavier are left out."], "values": {"plasma_frequency_eV": 4.57, "rms_fermi_velocity_1e5_m_per_s": 6.95, "resistivity_times_mean_free_path_1e-16_ohm_m2": 17.6, "lowest_plasma_frequency_eV": 3.76, "highest_plasma_frequency_eV": 4.93, "resistivity_times_mean_free_path_along_best_axis_1e-16_ohm_m2": 15.2, "resistivity_times_mean_free_path_along_worst_axis_1e-16_ohm_m2": 25.1}, "structure": {"cell": {"a": 5.701, "b": 17.107, "c": 8.074}, "sites": [["Sr", "4k", 0, 0, 0.2441], ["Sr", "8n", 0, 0.3363, 0.2474], ["Zn", "2b", 0.5, 0, 0], ["In", "2c", 0.5, 0, 0.5], ["In", "4i", 0, 0.1694, 0], ["In", "4j", 0, 0.1682, 0.5]], "relaxed_in": "r²SCAN", "starting_structure": "a calculated one from the Alexandria database"}, "ground_state": {"method": "r²SCAN", "program": "dft", "energy_above_hull_meV_per_atom": 29, "magnetic_order": "none"}, "notes_on_the_results": {"notes": ["The plasma frequency is 4.93 eV along b, 4.91 along a and 3.76 along c, with a root mean square of 4.57. On their own k-mesh, these sums have 0.54 states per eV and atom at the Fermi level.", "The resistivity times λ is 15.2 × 10⁻¹⁶ Ω m² along a, 15.3 along b and 25.1 along c, with a harmonic mean of 17.6."]}, "run_times": {"this_property": ["r²SCAN single point with band energies, 12 runs (12 atoms, 144 k-points): from 10 s (bands at 45 k-points) to 2.0 min (bands at 2,225 k-points) on 16 vCPUs (AMD EPYC), summing to 8.9 min.", "BoltzTraP2, band interpolation and Boltzmann transport, 5 runs (12 atoms, 8 bands): from 8 s (102 irreducible k-points) to 30 s (1,672 irreducible k-points) on 4 vCPUs (Intel Xeon), summing to 67 s.", "BoltzTraP2, band interpolation and Boltzmann transport (12 atoms, 8 bands, 4,450 irreducible k-points): 66 s on 32 vCPUs (Intel Xeon).", "Together these used 3.0 vCPU-hours."]}}